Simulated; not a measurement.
{"series": "Capture at the (+3/+2) level of F_O in wurtzite ZnO, alone and with a neighbouring defect", "what_changes": "the neighbour", "about": "These values are gathered from the members' own records, and the series may have further members that aren't given here. A pair of members is compared in the methods that have both. The methods disagree on it if two put it in opposite orders, each by more than any stated margin, and it's otherwise too close to tell if one is within that margin. Signs are counted likewise. A percentage is null where the mean size is within the margin. Agreement between methods doesn't show that they're right.", "quantities": [{"quantity": "the level above the valence band, in eV", "methods_and_checks": ["DFT, in supercells of 120 to 224 sites, with the screened hybrid HSE06, r²SCAN with 1/ε∞ of exact exchange (DD-r²SCAN), the middle-range hybrid HISS and plain r²SCAN. Each has its own band edges and its own curves, along the line between the two charges' minima. A small v is a vacancy. HSE06's levels passed their lab check, missing 55 measured ones, mostly in Si, Ge and GaN, by 0.13 eV on average (10% of the gap), while HISS's and r²SCAN's failed it. HSE06's differences within a host missed by 0.14 eV, nearly their own mean size, its only three in oxides were about 0.4 eV too shallow, and no gate oxide or silicon nitride was checked."], "members": [{"member": "F_O–v_O", "note": "+2 is never the stable charge. Its own record has further notes.", "HSE06": 1.56, "DD-r²SCAN": 2.06, "HISS": 2.2, "r²SCAN": 0.6}, {"member": "F_O–Sn_Zn", "note": "+2 is never the stable charge. Its own record has further notes.", "HSE06": 1.88, "DD-r²SCAN": 2.29, "HISS": 2.52, "r²SCAN": 0.89}], "agreement": {"margin": 0.03, "all methods": {"on_each_member's_sign": {"agree": 2, "disagree": 0}, "on_each_pair's_order": {"agree": 1, "disagree": 0}}, "DD-r²SCAN against HSE06": {"on_each_member's_sign": {"agree": 2, "disagree": 0}, "on_each_pair's_order": {"agree": 1, "disagree": 0}, "mean_difference": 0.455, "mean_absolute_difference_as_percent_of_the_mean_size": 26.5, "mean_absolute_difference_in_changes_between_members_as_percent_of_their_mean_size": 28.1}, "HISS against HSE06": {"on_each_member's_sign": {"agree": 2, "disagree": 0}, "on_each_pair's_order": {"agree": 1, "disagree": 0}, "mean_difference": 0.64, "mean_absolute_difference_as_percent_of_the_mean_size": 37.2, "mean_absolute_difference_in_changes_between_members_as_percent_of_their_mean_size": 0.0}, "r²SCAN against HSE06": {"on_each_member's_sign": {"agree": 2, "disagree": 0}, "on_each_pair's_order": {"agree": 1, "disagree": 0}, "mean_difference": -0.975, "mean_absolute_difference_as_percent_of_the_mean_size": 56.7, "mean_absolute_difference_in_changes_between_members_as_percent_of_their_mean_size": 9.4}}}, {"quantity": "the mean of the two charges' relaxation energies, in eV", "methods_and_checks": ["DFT, in supercells of 120 to 224 sites, with the screened hybrid HSE06, r²SCAN with 1/ε∞ of exact exchange (DD-r²SCAN), the middle-range hybrid HISS and plain r²SCAN. Each has its own band edges and its own curves, along the line between the two charges' minima. A small v is a vacancy. These missed their lab check: 20 in HSE06, mostly in GaN, were too large by 0.17 eV on average (53% of their mean), as an offset and not a factor, though changes within a host were good to 28%."], "members": [{"member": "F_O–v_O", "note": "+2 is never the stable charge. Its own record has further notes. HSE06's, DD-r²SCAN's, HISS's and r²SCAN's rest on an extended curve.", "HISS": 1.34}, {"member": "F_O–Sn_Zn", "note": "+2 is never the stable charge. Its own record has further notes. HSE06's, DD-r²SCAN's, HISS's and r²SCAN's rest on an extended curve."}]}, {"quantity": "the classical barrier to capturing an electron, in eV, where the level is in the gap and the curves give one under 2.5", "methods_and_checks": ["DFT, in supercells of 120 to 224 sites, with the screened hybrid HSE06, r²SCAN with 1/ε∞ of exact exchange (DD-r²SCAN), the middle-range hybrid HISS and plain r²SCAN. Each has its own band edges and its own curves, along the line between the two charges' minima. A small v is a vacancy. These missed their lab check: half of 16 in HSE06 were 0.12 to 2.3 eV where the measured activation energy is under 0.09, so a high one doesn't show that the real capture is slow."], "members": [{"member": "F_O–v_O", "note": "+2 is never the stable charge. Its own record has further notes. HSE06's, DD-r²SCAN's, HISS's and r²SCAN's rest on an extended curve.", "HSE06": 0.01, "DD-r²SCAN": 0.0, "HISS": 0.0, "r²SCAN": 0.03}, {"member": "F_O–Sn_Zn", "note": "+2 is never the stable charge. Its own record has further notes. HSE06's, DD-r²SCAN's, HISS's and r²SCAN's rest on an extended curve.", "HSE06": 0.03, "DD-r²SCAN": 0.0, "HISS": 0.02, "r²SCAN": 0.05}], "agreement": {"margin": 0.03, "all methods": {"on_each_member's_sign": {"agree": 0, "disagree": 0, "too_close_to_tell": 2}, "on_each_pair's_order": {"agree": 0, "disagree": 0, "too_close_to_tell": 1}}, "DD-r²SCAN against HSE06": {"on_each_member's_sign": {"agree": 0, "disagree": 0, "too_close_to_tell": 2}, "on_each_pair's_order": {"agree": 0, "disagree": 0, "too_close_to_tell": 1}, "mean_difference": -0.02, "mean_absolute_difference_as_percent_of_the_mean_size": null, "mean_absolute_difference_in_changes_between_members_as_percent_of_their_mean_size": null}, "HISS against HSE06": {"on_each_member's_sign": {"agree": 0, "disagree": 0, "too_close_to_tell": 2}, "on_each_pair's_order": {"agree": 0, "disagree": 0, "too_close_to_tell": 1}, "mean_difference": -0.01, "mean_absolute_difference_as_percent_of_the_mean_size": null, "mean_absolute_difference_in_changes_between_members_as_percent_of_their_mean_size": null}, "r²SCAN against HSE06": {"on_each_member's_sign": {"agree": 0, "disagree": 0, "too_close_to_tell": 2}, "on_each_pair's_order": {"agree": 0, "disagree": 0, "too_close_to_tell": 1}, "mean_difference": 0.02, "mean_absolute_difference_as_percent_of_the_mean_size": null, "mean_absolute_difference_in_changes_between_members_as_percent_of_their_mean_size": null}}}, {"quantity": "the classical barrier to capturing a hole, in eV, where the level is in the gap and the curves give one under 2.5", "methods_and_checks": ["DFT, in supercells of 120 to 224 sites, with the screened hybrid HSE06, r²SCAN with 1/ε∞ of exact exchange (DD-r²SCAN), the middle-range hybrid HISS and plain r²SCAN. Each has its own band edges and its own curves, along the line between the two charges' minima. A small v is a vacancy. These missed their lab check: half of 16 in HSE06 were 0.12 to 2.3 eV where the measured activation energy is under 0.09, so a high one doesn't show that the real capture is slow."], "members": [{"member": "F_O–v_O", "note": "+2 is never the stable charge. Its own record has further notes.", "HSE06": 0.0, "DD-r²SCAN": 0.08, "HISS": 0.09}, {"member": "F_O–Sn_Zn", "note": "+2 is never the stable charge. Its own record has further notes.", "HSE06": 0.06, "r²SCAN": 0.02}]}]}